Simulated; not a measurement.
{"formula": "Ti3WZn2", "space_group": "P4/mmm", "property": "magnetic moments under pressure", "method": {"name": "r²SCAN, from cells of slightly less and more volume with the shape and atoms relaxed, at 0 K", "program": "dft", "known_error": "In our tests of r²SCAN on three strongly magnetic metals, the net moment's fall with pressure was within 12% of the measured one in two of them, but three times too small in YFe₂, and in 29 crystals whose d ln m/d ln V was 1 or more, another meta-GGA found no magnetic order in half, and typically differed by a factor of two in the rest."}, "notes": ["The values leave out spin–orbit coupling.", "The remaining notes are on the crystal's structure and ground state.", "r²SCAN can give a metal moments that are too large, or that the real one lacks, and can choose the wrong order."], "caution": "The crystal's structure or ground state is in some doubt; see the notes after the results.", "structure": {"cell": {"a": 3.189, "c": 9.261}, "sites": [["Ti", "1a", 0, 0, 0], ["Ti", "2g", 0, 0, 0.3391], ["W", "1d", 0.5, 0.5, 0.5], ["Zn", "2h", 0.5, 0.5, 0.1705]], "relaxed_in": "r²SCAN", "starting_structure": "a calculated one from the Alexandria database"}, "values": {"log_moment_slope_with_log_volume": 3.77, "hydrostatic_bulk_modulus_GPa": 132}, "ground_state": {"method": "r²SCAN", "program": "dft", "energy_above_hull_meV_per_atom": 22, "magnetic_order": "antiferromagnetic"}, "notes_on_the_results": {"notes": ["With 2% less and more volume (steps of 0.02 in ln V), and the shape and atoms relaxed, in the same magnetic order, the pressure changes by +2.75 and −2.52 GPa, which is a bulk modulus of 132 GPa. Each 1% of volume changes a by 0.26% and c by 0.49%.", "The integral of the spin density's size, which is 0.18 μB per atom, changes by −7.87% when squeezed and by +7.22% when stretched, so d ln m/d ln V is 3.77.", "The remaining notes are on the crystal's structure and ground state.", "In its magnetic order, a distortion strains the crystal by up to 0.8%, which is averaged out in the structure that is given."]}, "run_times": {"this_property": ["r²SCAN relaxation in a fixed cell, 6 runs (24 atoms, 240 k-points, spin-polarised): from 1.7 min (2 steps) to 3.2 min (3 steps) on 16 vCPUs, summing to 14 min."]}}